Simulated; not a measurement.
{"formula": "AlAs", "space_group": "F-43m", "property": "a dopant's or impurity's charge states, levels and formation energy", "of": {"defect": "Ta on Al's site"}, "series": ["Guests on Al's site in AlAs (F-43m)", "Ta on Al's site in different crystals"], "results": {"r²SCAN": {"method": {"name": "r²SCAN supercell at one k-point, searched from several starting structures in PBEsol, corrected for its size, and set against HSE06's band edges, with the energies of the states that are stable or nearly so from a larger supercell of 128 atoms", "program": "VASP 6.6.1 for the supercells and the alignment of the band edges, and our DFT code for the host's permittivities, gap in HSE06 and competing phases, with our own scripts for the search, the relaxations and the size correction", "known_error": "As it's run here, against 33 measured levels of 4d and 5d metals on a site (21 in Si or Ge), this method was 0.18 eV off on average, or 14% of the gap (35% at worst), and mostly too high, where guessing mid-gap is 26% off. Any that it didn't find in the gap (5) count as at its edge. That passed our mark. The tests of the method as it's run here weren't blind: the calculation, and our rules for which values count, were refined after results on those cases had been seen, though nothing was fitted to them. Formation energies were checked only for 8 interstitial 3d metals in Si, and were 0.43 eV (16%) from measured ones on average, and mostly too low.", "formation_energies": "They are VASP's, all raised by 0.01 eV, which is our DFT code's difference from it on single points at a charge of +1, each with its own elements. That is because VASP's PAW files here are lighter."}, "values": {"host_band_gap_in_HSE06_eV": 2.09, "stable_charges": [2, 1, 0], "transition_levels": [{"charges": "+2/+1", "above_valence_band_eV": 0.56, "below_conduction_band_eV": 1.53}, {"charges": "+1/0", "above_valence_band_eV": 1.07, "below_conduction_band_eV": 1.02}], "formation_energy_with_fermi_level_at_valence_band_top_eV": {"+2": 1.16, "+1": 1.72, "0": 2.79, "-1": 5.12}, "formation_energy_with_fermi_level_in_mid_gap_eV": 2.77, "growth_for_these_energies": {"favours_the_defect": "most", "chemical_potentials_from_elements_at_0_K_eV": {"Ta": -0.38, "Al": -0.37}, "in_equilibrium_with": ["solid TaAs from the Materials Project"]}, "unpaired_electrons": {"+2": 0, "+1": 1, "0": 2}, "capture_of_a_carrier": {"charge_before": 0, "captures": "hole", "zero_phonon_line_eV": 1.07, "relaxation_energy_eV": 0.16, "mean_phonon_energy_meV": 37, "huang_rhys_factor": 4.2, "classical_barrier_to_nonradiative_capture_eV": 1.31, "emission_peak_if_radiative_eV": 0.91, "emission_width_at_300_K_eV": 0.23}}, "bader_charges": {"method": "Bader's partition of r²SCAN's density in our DFT code, on VASP's structures and spins, in units of e. They are usually much smaller than formal charges.", "by_the_cell's_charge": {"+2": {"guest": 1.61, "atom_that_it_replaces": 2.11, "nearest_neighbours": [{"element": "As", "count": 4, "mean_charge": -1.67, "in_the_perfect_crystal": -2.11}]}, "+1": {"guest": 1.47, "atom_that_it_replaces": 2.11, "nearest_neighbours": [{"element": "As", "count": 4, "mean_charge": -1.79, "in_the_perfect_crystal": -2.11}]}, "0": {"guest": 1.29, "atom_that_it_replaces": 2.11, "nearest_neighbours": [{"element": "As", "count": 4, "mean_charge": -1.89, "in_the_perfect_crystal": -2.11}]}}}, "second_code": {"method": "Our DFT code repeated the stable states in r²SCAN as single points on VASP's structures and spins, with its own PAW files and its own energies of the elements. It then searched each for a lower electronic state, with the spin free and the atoms held. The structures, the band edges, any change in a larger supercell and any hydrogen-like estimate are taken from the first calculation, so those aren't checked.", "levels_above_valence_band": {"(+2/+1)": {"VASP_eV": 0.56, "dft_eV": 0.56, "difference_as_percent_of_the_gap": -0.2}, "(+1/0)": {"VASP_eV": 1.07, "dft_eV": 1.06, "difference_as_percent_of_the_gap": -0.3}}, "formation_energy_from_the_elements_in_mid_gap": {"VASP_eV": 2.75, "dft_eV": 2.75, "difference_as_percent": 0.3}, "search_by_charge": {"+2": "It found no state more than 0.05 eV lower.", "+1": "It found no state more than 0.05 eV lower.", "0": "It found no state more than 0.05 eV lower."}}, "g0w0": {"method": "Our DFT code ran G₀W₀ from r²SCAN, without spin–orbit coupling, on the host's own cell, with a k-mesh of 4×4×4, and on the defect's closed shells, with the supercell's 54 sites and one k-point. A closed shell's quasiparticle gives the level with the atoms held, and our own code corrects that for the cell's size, taking its charge as a point. VASP's energy of the relaxation that follows is added where an electron leaves, and subtracted where one arrives. A level that takes several electrons at once is the mean of its steps. These levels weren't converged in the cell's size or checked against measurements, and a d or f level can depend strongly on the functional from which G₀W₀ starts.", "host's_gap_eV": 2.4, "levels": {"(+2/+1)": {"r²SCAN's_level_as_percent_of_HSE06's_gap": 27, "G₀W₀'s_level_above_its_valence_band_eV": 0.72, "as_percent_of_its_gap": 30, "steps": [{"from_charge": 2, "to_charge": 1, "G₀W₀'s_level_with_the_atoms_held_eV": 0.83, "r²SCAN's_relaxation_energy_eV": 0.14, "change_in_a_larger_supercell_eV": 0.03}]}}}}, "HSE06": {"method": {"name": "HSE06 supercell at one k-point, with the atoms relaxed from where r²SCAN left them after a search in PBEsol, and corrected for its size, with r²SCAN's changes of energy in a larger supercell of 128 atoms", "program": "Our DFT code, after the semilocal runs in VASP 6.6.1, with our own scripts for the search, the relaxations and the size correction", "known_error": "As it's run here, against 33 measured levels of 4d and 5d metals on a site (21 in Si or Ge), this method was 0.12 eV off on average, or 10% of the gap (32% at worst), and mostly too high, where guessing mid-gap is 26% off. Any that it didn't find in the gap (6) count as at its edge. That passed our mark. The tests of the method as it's run here weren't blind: the calculation, and our rules for which values count, were refined after results on those cases had been seen, though nothing was fitted to them."}, "values": {"host_band_gap_eV": 2.09, "stable_charges": [2, 1, 0], "transition_levels": [{"charges": "+2/+1", "above_valence_band_eV": 0.44, "below_conduction_band_eV": 1.65}, {"charges": "+1/0", "above_valence_band_eV": 1.02, "below_conduction_band_eV": 1.07}], "capture_of_a_carrier": {"charge_before": 1, "captures": "electron", "zero_phonon_line_eV": 1.07, "relaxation_energy_eV": 0.15, "mean_phonon_energy_meV": 38, "huang_rhys_factor": 3.9, "classical_barrier_to_nonradiative_capture_eV": 1.45, "emission_peak_if_radiative_eV": 0.93, "emission_width_at_300_K_eV": 0.22}}}, "DD-RSH-CAM": {"method": {"name": "DD-RSH-CAM supercell at one k-point, with the atoms relaxed from where r²SCAN left them after a search in PBEsol, and corrected for its size, with r²SCAN's changes of energy in a larger supercell of 128 atoms", "program": "Our DFT code, after the semilocal runs in VASP 6.6.1, with our own scripts for the search, the relaxations and the size correction", "known_error": "As it's run here, against 31 measured levels of 4d and 5d metals on a site (21 in Si or Ge), this method was 0.17 eV off on average, or 13% of the gap (32% at worst), and mostly too high, where guessing mid-gap is 25% off. Any that it didn't find in the gap (6) count as at its edge. That passed our mark. It gave no value for 2 more. The tests of the method as it's run here weren't blind: the calculation, and our rules for which values count, were refined after results on those cases had been seen, though nothing was fitted to them."}, "values": {"host_band_gap_eV": 2.23, "stable_charges": [2, 1, 0], "transition_levels": [{"charges": "+2/+1", "above_valence_band_eV": 0.47, "below_conduction_band_eV": 1.76}, {"charges": "+1/0", "above_valence_band_eV": 1.03, "below_conduction_band_eV": 1.2}], "capture_of_a_carrier": {"charge_before": 1, "captures": "electron", "zero_phonon_line_eV": 1.2, "relaxation_energy_eV": 0.15, "mean_phonon_energy_meV": 38, "huang_rhys_factor": 3.9, "classical_barrier_to_nonradiative_capture_eV": 1.86, "emission_peak_if_radiative_eV": 1.05, "emission_width_at_300_K_eV": 0.22}}}}, "agreement": "The functionals r²SCAN, HSE06 and DD-RSH-CAM agree that this defect can turn positive (a donor level), and that it is stable at a charge of +2, +1 and 0. A level counts here however deep it is, and needn't dope the crystal. Of the levels that can be compared, (+2/+1) differs most: r²SCAN, HSE06 and DD-RSH-CAM put it 27%, 21% and 21% of the way up their gaps, and differ by 6% of the gap. These results aren't independent: the hybrids start from r²SCAN's structures and spins, or from each other's, and try no other charge, and r²SCAN takes HSE06's band edges.", "formation_energy_from_the_elements_in_mid_gap": {"about": "The guest comes from its element at 0 K, and any atom that it replaces returns to its own, so no compound limits their chemical potentials. The Fermi level is in the middle of HSE06's gap, and each method has its own lowest charge there. The elements have r²SCAN's structures and magnetic orders in each method, but for weak moments and moves worth under 0.05 eV, and any change that r²SCAN found in a larger supercell is added in each. Unless it's noted otherwise, the r²SCAN and rev-vdW-DF2 values are VASP's, shifted by our DFT code's difference from it on single points in r²SCAN. The HSE06 value comes from the same code and supercells as its levels, with no dispersion forces. The rev-vdW-DF2 value comes from single points in VASP on r²SCAN's structures and spins, at each charge within 0.5 eV of the lowest in r²SCAN. HSE06's and rev-vdW-DF2's formation energies haven't been checked against measurements. The charge in mid-gap is +1 in r²SCAN, 0 in HSE06, +1 in rev-vdW-DF2. HSE06's value rests on elemental Ta, and a hybrid is poorly suited to a metal with partly filled d bands.", "r²SCAN": {"program": "VASP, shifted towards our DFT code", "charge": 1, "energy_eV": 2.75}, "HSE06": {"program": "our DFT code", "charge": 0, "energy_eV": 2.81, "by_charge_with_fermi_level_at_valence_band_top_eV": {"+2": 1.36, "+1": 1.79, "0": 2.81}}, "rev-vdW-DF2": {"program": "VASP, shifted towards our DFT code", "charge": 1, "energy_eV": 3.02}, "agreement": {"on_the_sign": "they agree", "spread_eV": 0.27, "spread_as_percent_of_the_mean_size": 9}}, "explaining_quantities": {"about": "These are for the first supercell, and the charges that came out stable, except those whose energy is only an estimate. Each functional relaxes from the last one's structure, and stops once it's predicted to gain under 8 meV more (16 in r²SCAN, after its first step), so distances may be a few hundredths of an Å off its own minimum, or still the last one's. One k-point can split bonds that should be equal, by as much as 6% for a soft centre in a narrow gap, and so a splitting of that size doesn't show a real distortion. A guest's move off its site may be false too. Orbitals are Kohn–Sham ones at the supercell's one k-point, which misses the band edges, and count from that functional's own valence-band top with no correction for the cell's charge, so they aren't transition levels. The nearest atoms needn't all be bonded.", "host_band_edges_on_r²SCAN's_structure_with_the_mean_potentials_aligned": {"r²SCAN": {"valence_band_top_eV": 0.0, "conduction_band_bottom_eV": 1.81}, "HSE06": {"valence_band_top_eV": -0.24, "conduction_band_bottom_eV": 1.85}}, "host_static_permittivity_in_r²SCAN_principal_values": [10.2, 10.2, 10.2], "r²SCAN": {"moments_and_shares": "within VASP's atomic spheres", "nearest_atoms_of_the_replaced_atom_Å": {"As": [2.46, 2.46, 2.46, 2.46]}, "by_charge": {"+2": {"nearest_atoms_Å": {"As": [2.49, 2.49, 2.49, 2.5]}, "guest_off_its_site_Å": 0.06, "largest_move_of_a_host_atom_Å": 0.09, "the_cell's_moment_μB": 0, "highest_filled_orbital": {"eV": -0.24, "percent_on_the_guest": 2}, "lowest_empty_orbital": {"eV": 0.9, "percent_on_the_guest": 76}}, "+1": {"nearest_atoms_Å": {"As": [2.52, 2.52, 2.53, 2.53]}, "guest_off_its_site_Å": 0.06, "largest_move_of_a_host_atom_Å": 0.1, "the_cell's_moment_μB": 1, "moment_on_the_guest_μB": 0.66, "highest_filled_orbital": {"eV": 0.63, "percent_on_the_guest": 75}, "lowest_empty_orbital": {"eV": 1.09, "percent_on_the_guest": 77}}, "0": {"nearest_atoms_Å": {"As": [2.53, 2.53, 2.55, 2.55]}, "guest_off_its_site_Å": 0.03, "largest_move_of_a_host_atom_Å": 0.09, "the_cell's_moment_μB": 2, "moment_on_the_guest_μB": 1.22, "highest_filled_orbital": {"eV": 0.97, "percent_on_the_guest": 77}, "lowest_empty_orbital": {"eV": 2.01, "percent_on_the_guest": 54}}}}, "HSE06": {"moments_and_shares": "Hirshfeld's and Voronoi's, in our DFT code", "nearest_atoms_of_the_replaced_atom_Å": {"As": [2.46, 2.46, 2.46, 2.46]}, "by_charge": {"+2": {"nearest_atoms_Å": {"As": [2.48, 2.48, 2.48, 2.48]}, "guest_off_its_site_Å": 0.09, "largest_move_of_a_host_atom_Å": 0.1, "the_cell's_moment_μB": 0, "highest_filled_orbital": {"eV": -0.3, "percent_on_the_guest": 2}, "lowest_empty_orbital": {"eV": 1.32, "percent_on_the_guest": 53}}, "+1": {"nearest_atoms_Å": {"As": [2.5, 2.5, 2.51, 2.51]}, "guest_off_its_site_Å": 0.07, "largest_move_of_a_host_atom_Å": 0.08, "the_cell's_moment_μB": 1, "moment_on_the_guest_μB": 0.76, "highest_filled_orbital": {"eV": 0.44, "percent_on_the_guest": 52}, "lowest_empty_orbital": {"eV": 1.57, "percent_on_the_guest": 54}}, "0": {"nearest_atoms_Å": {"As": [2.52, 2.52, 2.54, 2.54]}, "guest_off_its_site_Å": 0.02, "largest_move_of_a_host_atom_Å": 0.08, "the_cell's_moment_μB": 2, "moment_on_the_guest_μB": 1.45, "highest_filled_orbital": {"eV": 0.85, "percent_on_the_guest": 55}, "lowest_empty_orbital": {"eV": 2.33, "percent_on_the_guest": 26}}}}, "DD-RSH-CAM": {"moments_and_shares": "Hirshfeld's and Voronoi's, in our DFT code", "nearest_atoms_of_the_replaced_atom_Å": {"As": [2.46, 2.46, 2.46, 2.46]}, "by_charge": {"+2": {"nearest_atoms_Å": {"As": [2.48, 2.48, 2.48, 2.48]}, "guest_off_its_site_Å": 0.09, "largest_move_of_a_host_atom_Å": 0.1, "the_cell's_moment_μB": 0, "highest_filled_orbital": {"eV": -0.3, "percent_on_the_guest": 2}, "lowest_empty_orbital": {"eV": 1.5, "percent_on_the_guest": 52}}, "+1": {"nearest_atoms_Å": {"As": [2.5, 2.5, 2.51, 2.51]}, "guest_off_its_site_Å": 0.07, "largest_move_of_a_host_atom_Å": 0.09, "the_cell's_moment_μB": 1, "moment_on_the_guest_μB": 0.78, "highest_filled_orbital": {"eV": 0.33, "percent_on_the_guest": 50}, "lowest_empty_orbital": {"eV": 1.72, "percent_on_the_guest": 53}}, "0": {"nearest_atoms_Å": {"As": [2.52, 2.52, 2.53, 2.53]}, "guest_off_its_site_Å": 0.02, "largest_move_of_a_host_atom_Å": 0.07, "the_cell's_moment_μB": 2, "moment_on_the_guest_μB": 1.45, "highest_filled_orbital": {"eV": 0.7, "percent_on_the_guest": 54}, "lowest_empty_orbital": {"eV": 2.47, "percent_on_the_guest": 25}}}}}, "structure": {"host": {"relaxed_in": "r²SCAN", "relaxed_by": "our DFT code", "cell": {"a": 5.679}, "sites": [["Al", "4a", 0, 0, 0], ["As", "4c", 0.25, 0.25, 0.25]], "starting_structure": "a measured one from the Crystallography Open Database"}, "defect_in_r²SCAN": {"supercell_vectors_Å": [[-8.518, 0.0, 8.518], [0.0, 8.518, 8.518], [-8.518, 8.518, 0.0]], "the_16_nearest_atoms_from_the_guest_by_charge_Å": {"+2": [["As", -1.41, 1.49, -1.4], ["As", 1.41, 1.5, 1.4], ["As", 1.46, -1.39, -1.47], ["As", -1.48, -1.39, 1.45], ["Al", 2.88, -2.82, 0.04], ["Al", 0.04, -2.82, 2.88], ["Al", -0.06, -2.82, -2.9], ["Al", -2.9, -2.82, -0.06], ["Al", 2.87, 0.02, 2.87], ["Al", 2.87, 0.13, -2.89], ["Al", -2.89, 0.02, -2.88], ["Al", -2.89, 0.13, 2.88], ["Al", 2.86, 2.94, -0.07], ["Al", -0.06, 2.94, 2.87], ["Al", 0.05, 2.94, -2.88], ["Al", -2.88, 2.94, 0.05]], "+1": [["As", 1.49, -1.42, -1.45], ["As", -1.5, -1.42, 1.44], ["As", 1.43, 1.53, 1.41], ["As", -1.44, 1.52, -1.41], ["Al", 0.01, -2.81, 2.86], ["Al", -0.03, -2.81, -2.87], ["Al", 2.85, 0.04, 2.85], ["Al", 2.89, -2.83, 0.03], ["Al", -2.9, -2.82, -0.04], ["Al", -2.86, 0.04, -2.86], ["Al", 2.86, 0.09, -2.87], ["Al", -2.87, 0.09, 2.86], ["Al", -0.03, 2.92, 2.86], ["Al", 0.02, 2.92, -2.86], ["Al", 2.85, 2.93, -0.05], ["Al", -2.87, 2.93, 0.04]], "0": [["As", 1.47, -1.45, -1.47], ["As", -1.47, -1.45, 1.47], ["As", 1.46, 1.5, 1.46], ["As", -1.46, 1.5, -1.46], ["Al", 0.01, -2.84, 2.85], ["Al", 2.86, -2.83, 0.01], ["Al", -0.01, -2.83, -2.86], ["Al", -2.86, -2.83, -0.02], ["Al", 2.85, 0.03, 2.85], ["Al", -2.86, 0.03, 2.85], ["Al", 2.85, 0.03, -2.86], ["Al", -2.86, 0.03, -2.86], ["Al", 2.85, 2.89, -0.01], ["Al", -0.01, 2.89, 2.85], ["Al", -2.86, 2.89, 0.0], ["Al", 0.0, 2.89, -2.86]]}}}, "notes": {"on all the methods": ["Charges from +2 to −2 were calculated, in a supercell of 54 atoms whose images lie 12.0 Å apart. There, at one mean-value k-point, away from Γ, VASP relaxed 37 defect structures with PBEsol, and then, with r²SCAN, the best at each charge that the defect held. A relaxation stops, often at its first step in the second functional, once it is predicted to gain under 4 meV more in the first or 8 meV in the second (16 after its first step), and that gain is counted. One that runs out of steps may have up to 50 meV left. The size correction (after Kumagai and Oba) uses a static permittivity of 10.3. Of the structures in PBEsol, 16 began from random distortions, at charges of +2, +1, 0 and −1. Where PBEsol left other forms near the best there, the lowest few were relaxed in r²SCAN too. That stage found no clearly lower state that is counted.", "Only the nearest neighbours are listed, so longer bonds may be left out.", "Every value leaves out spin–orbit coupling, which in r²SCAN narrows the host's gap by 0.09 eV (5%). It is strong in the 5d shell of Ta, so any level or spin that involves that shell is less sure.", "The host was relaxed with its symmetry kept. On a coarser k-mesh that both codes took, VASP's gap with the supercell's PAW files differs from our DFT code's in HSE06 by +0.011 eV (+0.5%), and in DD-RSH-CAM by +0.055 eV (+2.5%). The conduction-band bottom is set by our DFT code's gap, so depths below it from VASP's cells would change by as much against VASP's own.", "DD-RSH-CAM's share of exact exchange comes from the electronic permittivity in r²SCAN, and wasn't made self-consistent. Fitted to the screening in the random-phase approximation on r²SCAN's bands, its inverse range is 1.19 Å⁻¹.", "The search can still miss a lower structure. In 91 settled defects of a random sample, twelve further random starting structures at each charge that they held lowered the least energy at some Fermi level by over 0.1 eV in 11, in r²SCAN's first supercell. The median of those falls was 0.4 eV (17% of the gap), and the largest 1.9 eV. Counting unstable charges too, 27 of 424 states fell by over 0.1 eV. This record's values include no such further random structures.", "To scale any error here, 0.1 eV is 4.8% of this crystal's gap in HSE06. The tests and other runs of ours that the methods' notes cite mostly used earlier builds of the programs."], "on r²SCAN": ["Aligned by the mean electrostatic potential, HSE06's valence-band top lies 0.24 eV below r²SCAN's, and its conduction-band bottom 0.05 eV above r²SCAN's, whose gap is 1.81 eV with the supercell's settings. Unless it is said below, a deep level stays put while those edges move, so its depth changes by that edge's shift.", "With r²SCAN, VASP also relaxed the states that are stable or nearly so in a larger supercell, of 128 atoms whose images lie 16.1 Å apart, and corrected them likewise. That changed their energies by 0.00 eV at +2, +0.03 eV at +1, +0.01 eV at 0 and 0.00 eV at −1. The results include those changes, while the structures and the relaxation that follows a capture are the first cell's. Any other charge takes the change of the nearest one that was repeated. Counting from the valence-band top, the first cell alone gave (+2/+1) at 0.53 eV; (+1/0) at 1.09 eV.", "No negative state was found to be stable in the gap (though the crossing (0/−1) lies only 0.24 eV inside the conduction band).", "At a charge of +2, it has 4 As at 2.49 Å, where Al had 4 As at 2.46 Å. At a charge of +1, with one unpaired electron and 84% of the atoms' spin on one Ta, it has 4 As at 2.52 Å, where Al had 4 As at 2.46 Å. At a charge of 0, with two unpaired electrons and 84% of the atoms' spin on one Ta, it has 4 As at 2.54 Å, where Al had 4 As at 2.46 Å.", "At a charge of 0 the defect can capture a hole from the valence-band top, which frees 1.07 eV. The atoms then move, by 1.2 amu^½ Å in mass-weighted distance, and give 0.16 eV to phonons, so the emission peaks at 0.91 eV. Of that relaxation, 0.05 eV is the correction for the cell's size, mostly for the ions' polarisation beyond it. The motion and its forces are only those within the cell. By the forces that set off that motion, the phonons' mean energy is 37 meV, and so the Huang–Rhys factor is 4.2. That makes the band 0.18 eV wide at half its height in the cold, and 0.23 eV at 300 K. The two states' parabolas cross 1.3 eV up, which is the classical barrier to capture without light. Any error in HSE06's gap passes into these energies. Stiff modes rule the phonons' mean energy, so the Huang–Rhys factor is a lower bound. This isn't the light of a transition within Ta's own d or f shells, which wasn't calculated. In our tests of an earlier version of this method in GaN, emission peaks were 0.15 to 0.9 eV too low, or 4 to 26% of its gap.", "Where Ta has a partly filled d or f shell, its levels are less sure, since r²SCAN misplaces such a shell.", "With the Fermi level at the valence-band top, the formation energy is 8.04 eV at a charge of −2. By these runs that charge is never stable, and in a larger cell the defect may not keep it.", "The chemical potentials rest on energies at 0 K in r²SCAN, by our DFT code, of the elements, the host and any competing phases, each relaxed within its symmetry and searched for lower magnetic states in small cells. Those phases were picked from lists of known and predicted crystals by earlier calculations and learned potentials' estimates, so one may have been missed. Unmeasured cells that seem to be only the host with a little of the guest weren't counted.", "The formation energy depends only on the difference between the two chemical potentials, and other pairs may give the same."], "on HSE06": ["Our DFT code then relaxed the perfect cell and five of the defect's structures in HSE06, on the same lattice. The perfect cell's atoms hardly moved. The valence-band top is the perfect cell's highest level, moved by HSE06's step from its k-point to the true top, and the gap of 2.1 eV is HSE06's by our DFT code.", "At each structure's end our DFT code searched for a lower electronic state, with the net spin free. The atoms were held in that search, so it can miss a state that is lower only once they have moved. For the states that count it found none more than 0.03 eV lower.", "With r²SCAN, VASP also relaxed the states that are stable or nearly so in a larger supercell, of 128 atoms whose images lie 16.1 Å apart, and corrected them likewise. That changed their energies by 0.00 eV at +2, +0.03 eV at +1, +0.01 eV at 0 and 0.00 eV at −1. HSE06 wasn't run in that cell, and its energies at those charges are given the same changes. Any other charge takes the change of the nearest one that was repeated.", "As the Fermi level rises through the gap, the defect's charge goes from +2 to +1, then 0. (+2/+1) lies 0.44 eV above the valence-band top and 1.65 eV below the conduction-band bottom. (+1/0) lies 1.02 eV above the valence-band top and 1.07 eV below the conduction-band bottom. No negative state was found to be stable in the gap (though the crossing (0/−1) lies only 0.15 eV inside the conduction band).", "Counting from the valence-band top, the study from r²SCAN's energies, in the same gap, has (+2/+1) at 0.56 eV; (+1/0) at 1.07 eV.", "At a charge of +2, it has 4 As at 2.48 Å, where Al had 4 As at 2.46 Å. At a charge of +1, with one unpaired electron and 76% of the atoms' spin on one Ta, it has 4 As at 2.50 Å, where Al had 4 As at 2.46 Å. At a charge of 0, with two unpaired electrons and 72% of the atoms' spin on one Ta, it has 4 As at 2.53 Å, where Al had 4 As at 2.46 Å.", "The defect's own relaxation in HSE06 gained 0.00 eV at +2, 0.01 eV at +1, 0.01 eV at 0, 0.01 eV at −1 and 0.01 eV at −2.", "At a charge of +1 the defect can capture an electron from the conduction-band bottom, which frees 1.07 eV. The atoms then move, by 1.3 amu^½ Å in mass-weighted distance, and give 0.15 eV to phonons, so the emission peaks at 0.93 eV. Of that relaxation, 0.04 eV is the correction for the cell's size, mostly for the ions' polarisation beyond it. The motion and its forces are only those within the cell. By the forces that set off that motion, the phonons' mean energy is 38 meV, and so the Huang–Rhys factor is 3.9. That makes the band 0.18 eV wide at half its height in the cold, and 0.22 eV at 300 K. The two states' parabolas cross 1.4 eV up, which is the classical barrier to capture without light. Any error in HSE06's gap passes into these energies. Stiff modes rule the phonons' mean energy, so the Huang–Rhys factor is a lower bound. This isn't the light of a transition within Ta's own d or f shells, which wasn't calculated. This hybrid's light, as it's calculated here, wasn't checked against measurement.", "Where Ta has a partly filled d or f shell, its levels are less sure, since its starting structures and spins come from semilocal functionals, and a hybrid too can misplace such a shell."], "on DD-RSH-CAM": ["Our DFT code then relaxed the perfect cell and five of the defect's structures in DD-RSH-CAM, on the same lattice. The perfect cell's atoms hardly moved. The valence-band top is the perfect cell's highest level, moved by DD-RSH-CAM's step from its k-point to the true top, and the gap of 2.2 eV is DD-RSH-CAM's by our DFT code. DD-RSH-CAM's share of exact exchange falls from 100% at short range to 12% at long range, which is the inverse of the crystal's electronic permittivity, and is half way between at 0.4 Å.", "At each structure's end our DFT code searched for a lower electronic state, with the net spin free. The atoms were held in that search, so it can miss a state that is lower only once they have moved. For the states that count it found none more than 0.03 eV lower.", "With r²SCAN, VASP also relaxed the states that are stable or nearly so in a larger supercell, of 128 atoms whose images lie 16.1 Å apart, and corrected them likewise. That changed their energies by 0.00 eV at +2, +0.03 eV at +1, +0.01 eV at 0 and 0.00 eV at −1. DD-RSH-CAM wasn't run in that cell, and its energies at those charges are given the same changes. Any other charge takes the change of the nearest one that was repeated.", "As the Fermi level rises through the gap, the defect's charge goes from +2 to +1, then 0. (+2/+1) lies 0.47 eV above the valence-band top and 1.76 eV below the conduction-band bottom. (+1/0) lies 1.03 eV above the valence-band top and 1.20 eV below the conduction-band bottom. No negative state was found to be stable in the gap (though the crossing (0/−1) lies only 0.07 eV inside the conduction band).", "Counting from the valence-band top, the study from r²SCAN's energies, in HSE06's gap of 2.1 eV, has (+2/+1) at 0.56 eV; (+1/0) at 1.07 eV. That puts (+2/+1) 1.53 eV and (+1/0) 1.02 eV below HSE06's conduction-band bottom.", "At a charge of +2, it has 4 As at 2.48 Å, where Al had 4 As at 2.46 Å. At a charge of +1, with one unpaired electron and 78% of the atoms' spin on one Ta, it has 4 As at 2.51 Å, where Al had 4 As at 2.46 Å. At a charge of 0, with two unpaired electrons and 73% of the atoms' spin on one Ta, it has 4 As at 2.52 Å, where Al had 4 As at 2.46 Å.", "The defect's own relaxation in DD-RSH-CAM gained 0.00 eV at +2, 0.00 eV at +1, 0.01 eV at 0, 0.00 eV at −1 and 0.01 eV at −2.", "At a charge of +1 the defect can capture an electron from the conduction-band bottom, which frees 1.20 eV. The atoms then move, by 1.4 amu^½ Å in mass-weighted distance, and give 0.15 eV to phonons, so the emission peaks at 1.05 eV. Of that relaxation, 0.04 eV is the correction for the cell's size, mostly for the ions' polarisation beyond it. The motion and its forces are only those within the cell. By the forces that set off that motion, the phonons' mean energy is 38 meV, and so the Huang–Rhys factor is 3.9. That makes the band 0.18 eV wide at half its height in the cold, and 0.22 eV at 300 K. The two states' parabolas cross 1.9 eV up, which is the classical barrier to capture without light. Any error in DD-RSH-CAM's gap passes into these energies. Stiff modes rule the phonons' mean energy, so the Huang–Rhys factor is a lower bound. This isn't the light of a transition within Ta's own d or f shells, which wasn't calculated. This hybrid's light, as it's calculated here, wasn't checked against measurement.", "Where Ta has a partly filled d or f shell, its levels are less sure, since its starting structures and spins come from semilocal functionals, and a hybrid too can misplace such a shell."]}, "run_times": ["HSE06 single point, with a search for lower states, in our DFT code, 2 runs (54 atoms): 133 to 184 s each on 8 vCPUs (AMD EPYC).", "HSE06 relaxation, with a search for lower states, in our DFT code, 6 runs (54 atoms): 56 to 2,118 s each on 8 vCPUs (AMD EPYC, Intel Xeon).", "HSE06 band edges of the host in our DFT code (2 atoms): 4 s on 16 vCPUs (AMD EPYC).", "DD-RSH-CAM single point, with a search for lower states, in our DFT code, 2 runs (54 atoms): 137 to 215 s each on 8 vCPUs (AMD EPYC).", "DD-RSH-CAM relaxation, with a search for lower states, in our DFT code, 6 runs (54 atoms): 70 to 1,159 s each on 8 vCPUs (AMD EPYC, Intel Xeon).", "DD-RSH-CAM band edges of the host in our DFT code (2 atoms): 8 s on 16 vCPUs (AMD EPYC).", "HSE06 single point of a reference in our DFT code, 2 runs (1 atoms): 11 to 13 s each on 8 vCPUs (AMD EPYC).", "r²SCAN single point, with a search for lower states, in our DFT code, 4 runs (54 atoms): 31 to 67 s each on 8 vCPUs (AMD EPYC).", "r²SCAN single point of a reference in our DFT code, 2 runs (1 atoms): 2 to 4 s each on 8 vCPUs (AMD EPYC).", "G₀W₀ of the host in our DFT code (2 atoms): 13 s on 16 vCPUs (Intel Xeon).", "G₀W₀ of a doped supercell in our DFT code (54 atoms): 73 s on 16 vCPUs (Intel Xeon)."]}